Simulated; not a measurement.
{"formula": "KF·2H2O", "space_group": "Pmc2_1", "property": "Bader charges", "method": {"name": "r²SCAN+rVV10, with Bader's analysis of the density", "program": "our DFT code", "known_error": "In our tests on over 100 crystals, our DFT code's and VASP's mean charges of an element differed by 0.01 e in the median, and by about 0.3 e at most, in perchlorates, where our DFT code's match a calculation with all the electrons."}, "notes": ["A Bader charge is not an oxidation state: in a salt it's usually smaller, and in an alloy it also counts how the atoms share the space.", "Our own script averages the atoms' charges, and gives any maximum of the density on a bond between two like atoms of a non-metal or metalloid to those atoms.", "The remaining notes are on the crystal's structure and ground state.", "The gap in r²SCAN+rVV10 is typically 20 to 30% too narrow, by our tests."], "values": {"mean_charges_e": {"K": 0.89, "O": -1.28, "H": 0.62, "F": -0.83}, "mean_basin_volumes_Å3": {"K": 20.4, "O": 21.4, "H": 1.8, "F": 16.3}}, "structure": {"cell": {"a": 4.054, "b": 5.099, "c": 8.654}, "sites": [["K", "2a", 0, 0.1093, 0], ["O", "2a", 0, 0.3009, 0.2903], ["O", "2b", 0.5, 0.2068, 0.6048], ["H", "2b", 0.5, 0.2739, 0.7106], ["H", "2b", 0.5, 0.3621, 0.5386], ["H", "4c", 0.1906, 0.4054, 0.3228], ["F", "2b", 0.5, 0.4028, 0.893]], "relaxed_in": "r²SCAN+rVV10", "starting_structure": "a calculated one from the Materials Project"}, "ground_state": {"method": "r²SCAN+rVV10", "program": "our DFT code", "energy_above_hull_meV_per_atom": 0, "magnetic_order": "none"}, "notes_on_the_results": {"notes": ["The basins leave out 3% of the cell, where the density is under 0.001 electrons per bohr³."]}, "run_times": {"this_property": ["Our DFT code, r²SCAN+rVV10 single point with Bader charges (16 atoms, 210 k-points): 21 s on 4 vCPUs (AMD EPYC)."]}}